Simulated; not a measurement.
{"formula": "Sr3AuN", "space_group": "Pm-3m", "property": "electric field gradients and quadrupole couplings", "method": {"name": "r²SCAN+rVV10", "program": "dft", "known_error": "In our tests on 74 crystals, 83 quadrupole couplings of various elements lay typically 10% from the measured ones, and within 25% four times in five, though small ones can be far off."}, "notes": ["The gradients are for atoms at rest. Vzz is the tensor's principal value of largest size. A coupling is the size of eQVzz/h, for the isotope's tabulated quadrupole moment Q (Stone, IAEA, INDC(NDS)-0833, 2021).", "Spin–orbit coupling is left out, which can move the gradients at and beside Au. In our tests it moved some heavy elements' by next to nothing, and Bi's in Bi₂Se₃ by over half."], "structure": {"cell": {"a": 5.133}, "sites": [["Sr", "3c", 0, 0.5, 0.5], ["Au", "1a", 0, 0, 0], ["N", "1b", 0.5, 0.5, 0.5]], "relaxed_in": "r²SCAN+rVV10", "starting_structure": "a calculated one from the Alexandria database"}, "values": {"sites": {"Sr": {"Vzz_1e21_V_per_m2": -23.2, "asymmetry": 0.0, "Vzz_axis": "along ⟨100⟩ (towards a neighbouring N)", "isotope": "87Sr", "quadrupole_coupling_size_MHz": 171, "highest_NQR_line_MHz": 28.5}, "Au": {"Vzz_1e21_V_per_m2": 0.0}, "N": {"Vzz_1e21_V_per_m2": 0.0}}}, "ground_state": {"method": "r²SCAN+rVV10", "program": "dft", "energy_above_hull_meV_per_atom": 96, "magnetic_order": "none"}, "notes_on_the_results": {"notes": ["Among the atoms of Sr, Vzz lies along 3 different directions."]}, "run_times": {"this_property": ["r²SCAN+rVV10 single point with electric field gradients, 2 runs (5 atoms): 10 s (1,372 k-points) and 13 s (2,916 k-points) on 4 vCPUs (AMD EPYC)."]}}